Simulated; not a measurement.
{"formula": "LaSn3", "space_group": "Pm-3m", "property": "Raman spectrum", "method": {"name": "harmonic modes at Γ, from force constants by perturbation theory in r²SCAN", "program": "The DFT code, with our own scripts for the modes and their symmetries", "known_error": "In our tests on 8 metals, half of 23 measured Raman lines were met within 2.1%, but three were 13 to 15% off."}, "notes": ["The k-points can move a metal's low modes far: in our tests a denser mesh raised one by half in one metal, and made a large imaginary one real in another.", "The values leave out spin–orbit coupling.", "The remaining notes are on the crystal's structure and ground state.", "r²SCAN puts grey tin, the reference for Sn, about 0.1 eV per atom too far below white tin, the metal (against the real difference in Mehl et al., arXiv:2010.07168). So a metal's formation energy can be about 0.1 eV too high for each Sn atom, as our fit to measured intermetallics also finds, with a wide scatter. That changes its energy above the hull only where elemental Sn is a competing phase."], "caution": "Some of these results are doubtful; see the notes after them.", "values": {"lines_allowed_by_symmetry": 0, "strongest_line_cm-1": null, "strongest_line_percent_of_area": null, "strongest_line_efficiency_1e-9_per_cm_per_sr": 0, "total_efficiency_1e-9_per_cm_per_sr": 0, "lines": [], "optical_modes_by_where_symmetry_allows_them": {"infrared": "2T1u", "neither Raman nor infrared": "T2u"}}, "structure": {"cell": {"a": 4.801}, "sites": [["La", "1a", 0, 0, 0], ["Sn", "3c", 0, 0.5, 0.5]], "relaxed_in": "r²SCAN", "starting_structure": "a measured one from the Crystallography Open Database"}, "ground_state": {"method": "r²SCAN", "program": "dft", "energy_above_hull_meV_per_atom": 3, "magnetic_order": "none"}, "notes_on_the_results": {"notes": ["There is no first-order Raman line. Weaker scattering by pairs of phonons isn't calculated.", "In its harmonic spectrum, by frozen waves, a mode at Γ or on the zone's boundary is too soft, beside the calculation's noise, to be sure of its frequency or that it's real."]}, "run_times": {"this_property": ["r²SCAN DFPT Γ-point phonons with their ground state (4 atoms, 2,048 k-points): 2.2 min on 16 vCPUs (AMD EPYC)."]}}